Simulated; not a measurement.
{"formula": "NaBr·2H2O", "space_group": "P2_1/c", "property": "surface energy and band edges", "of": {"face": "(0 1 0)", "termination": "H (out of HO), with O (out of HO) at 0.26 Å and H at 0.55 Å beneath it as cut"}, "method": {"name": "r²SCAN+rVV10 on a slab, with HSE06 for the band edges that are marked so", "program": "dft", "known_error": "In our tests on ten faces, ionisation energies were on average 0.4 eV off in HSE06 and 0.8 in r²SCAN, and up to 1.1 and 1.7 too low (MgO), and seven faces' affinities 0.3 and 0.4 eV off on average, and up to 0.9 and 1.2; the surface energy is untested."}, "notes": ["The band edges are the crystal's own, and leave out the face's states in the gap.", "Layers, chains or molecules can stay where the learned potential left them, with forces under the limit, so the outer atoms' moves are unsure.", "The cut isn't flat, but goes round some atoms.", "The cut breaks 5.1 Na–O (2.35 Å) bonds per nm², besides 10.2 H–Br (2.35 Å) contacts, for the two new faces together.", "The slab is bare and stoichiometric. A learned potential (PET-OMat) chose its cut and starting positions, from which r²SCAN+rVV10 relaxed it, with its middle held. A reconstruction may have been missed.", "The remaining notes are on the crystal's structure and ground state.", "The gap in r²SCAN+rVV10 is typically 20 to 30% too narrow, by our tests."], "values": {"surface_energy_J_per_m2": 0.32, "ionisation_energy_eV": 6.29, "electron_affinity_eV": 1.33, "ionisation_energy_hse06_eV": 6.76, "electron_affinity_hse06_eV": 1.02, "gap_at_face_eV": 4.78, "filled_surface_states_above_valence_top_eV": 0.17, "tensile_surface_stress_averaged_over_directions_N_per_m": 0.2, "outer_atoms_move_out_from_slab_middle_A": {"H": 0.47}}, "structure": {"cell": {"a": 6.553, "b": 10.271, "c": 6.637, "beta": 115.31}, "sites": [["Na", "4e", 0.0099, 0.1674, 0.4533], ["O", "4e", 0.2073, 0.6851, 0.8303], ["O", "4e", 0.2211, 0.0115, 0.7234], ["H", "4e", 0.2183, 0.5969, 0.7807], ["H", "4e", 0.2434, 0.0405, 0.8714], ["H", "4e", 0.3609, 0.7036, 0.9373], ["H", "4e", 0.3707, 0.5135, 0.2392], ["Br", "4e", 0.2948, 0.1195, 0.2182]], "relaxed_in": "r²SCAN+rVV10", "starting_structure": "a calculated one from the Materials Project", "slab": {"atoms": 96, "thickness_A": 30.8, "surface_cell": {"a": 6.55, "b": 6.64, "gamma": 115.3}}}, "ground_state": {"method": "r²SCAN+rVV10", "program": "dft", "energy_above_hull_meV_per_atom": 0, "magnetic_order": "none"}, "notes_on_the_results": {"notes": ["Another cut of this face gives 0.29 J/m²."]}, "run_times": {"this_property": ["The learned potential PET-OMat, first guess at the structure, which DFT may not use (32 atoms): 13 s on 4 vCPUs (AMD EPYC).", "The learned potential PET-OMat, screening and relaxations of candidate slabs, 5 runs: from 5.6 min (at most 128 atoms, 1 face) to 21 min (at most 128 atoms, 12 faces) on 16 vCPUs (AMD EPYC), summing to 51 min.", "r²SCAN+rVV10 relaxation in a fixed cell, 10 runs (cell with vacuum): from 19 s (64 atoms, 6 k-points, 7 steps) to 72 s (96 atoms, 6 k-points, 9 steps) on 16 vCPUs (AMD EPYC), summing to 6.1 min.", "r²SCAN+rVV10 single point, 18 runs: from 8 s (32 atoms, 48 k-points) to 43 s (96 atoms, 8 k-points, cell with vacuum) on 16 vCPUs, summing to 5.9 min.", "r²SCAN+rVV10 single point with band energies, 5 runs (96 atoms, cell with vacuum): from 42 s (8 k-points, bands at 17 k-points) to 58 s (16 k-points, bands at 20 k-points) on 16 vCPUs (AMD EPYC), summing to 4.0 min.", "r²SCAN+rVV10 single point with band energies, 2 runs (32 atoms, bands at 1 k-point): 8 s (20 k-points) and 13 s (18 k-points) on 4 vCPUs (AMD EPYC).", "HSE06 single point with band energies (32 atoms, 20 k-points, bands at 2 k-points): 23 s on 16 vCPUs (AMD EPYC).", "HSE06 single point, 5 runs (64 atoms, 4 k-points, cell with vacuum): 32 to 51 s each on 16 vCPUs (AMD EPYC), summing to 3.5 min.", "Together these used 19 vCPU-hours.", "These runs were for 5 cuts of its faces together."]}}